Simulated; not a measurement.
{"formula": "GaAlAs2", "space_group": "P-4m2", "property": "a dopant's or impurity's charge states, levels and formation energy", "of": {"defect": "N on As's site"}, "series": ["Guests on As's site in GaAlAs2 (P-4m2)", "N on As's site in different crystals"], "results": {"r²SCAN": {"method": {"name": "r²SCAN supercell at one k-point, searched from several starting structures in PBEsol, corrected for its size, and set against HSE06's band edges, with the energies of the states that are stable or nearly so from a larger supercell of 96 atoms at four k-points", "program": "VASP 6.6.1 for the supercells and the alignment of the band edges, and our DFT code for the host's permittivities, gap in HSE06 and competing phases, with our own scripts for the search, the relaxations and the size correction", "known_error": "As it's run here, against 16 measured levels of s and p elements on a site (12 in Si or Ge), this method was 0.09 eV off on average, or 7% of the gap (34% at worst), where guessing mid-gap is 31% off. That passed our mark. It gave no value for 2 more. The tests of the method as it's run here weren't blind: the calculation, and our rules for which values count, were refined after results on those cases had been seen, though nothing was fitted to them. Formation energies were checked only for 8 interstitial 3d metals in Si, and were 0.43 eV (16%) from measured ones on average, and mostly too low.", "formation_energies": "They are VASP's, all raised by 0.12 eV, which is our DFT code's difference from it on single points at a charge of 0, each with its own elements. That is because VASP's PAW files here are lighter."}, "values": {"host_band_gap_in_HSE06_eV": 1.85, "stable_charges": [0], "transition_levels": [], "formation_energy_with_fermi_level_at_valence_band_top_eV": {"0": 2.7, "-1": 4.57, "-2": 6.57}, "formation_energy_with_fermi_level_in_mid_gap_eV": 2.7, "growth_for_these_energies": {"favours_the_defect": "most", "chemical_potentials_from_elements_at_0_K_eV": {"N": -2.91, "As": -0.9}, "in_equilibrium_with": ["solid AlAs from the Materials Project", "solid AlN from the Materials Project"]}}, "bader_charges": {"method": "Bader's partition of r²SCAN's density in our DFT code, on VASP's structures and spins, in units of e. They are usually much smaller than formal charges.", "by_the_cell's_charge": {"0": {"guest": -2.01, "atom_that_it_replaces": -1.45, "nearest_neighbours": [{"element": "Ga", "count": 2, "mean_charge": 0.95, "in_the_perfect_crystal": 0.78}, {"element": "Al", "count": 2, "mean_charge": 2.18, "in_the_perfect_crystal": 2.11}]}}}, "second_code": {"method": "Our DFT code repeated the stable states in r²SCAN as single points on VASP's structures and spins, with its own PAW files and its own energies of the elements. It then searched each for a lower electronic state, with the spin free and the atoms held. The structures, the band edges, any change in a larger supercell and any hydrogen-like estimate are taken from the first calculation, so those aren't checked.", "formation_energy_from_the_elements_in_mid_gap": {"VASP_eV": 0.58, "dft_eV": 0.7, "difference_as_percent": 20.0}, "search_by_charge": {"0": "It found no state more than 0.05 eV lower."}}}, "HSE06": {"method": {"name": "HSE06 supercell at one k-point, with the atoms relaxed from where r²SCAN left them after a search in PBEsol, and corrected for its size, with r²SCAN's changes of energy in a larger supercell of 96 atoms at four k-points", "program": "Our DFT code, after the semilocal runs in VASP 6.6.1, with our own scripts for the search, the relaxations and the size correction", "known_error": "As it's run here, against 18 measured levels of s and p elements on a site (13 in Si or Ge), this method was 0.08 eV off on average, or 9% of the gap (36% at worst), and mostly too high, where guessing mid-gap is 32% off. That passed our mark. The tests of the method as it's run here weren't blind: the calculation, and our rules for which values count, were refined after results on those cases had been seen, though nothing was fitted to them."}, "values": {"host_band_gap_eV": 1.85, "stable_charges": [0], "transition_levels": []}}, "DD-RSH-CAM": {"method": {"name": "DD-RSH-CAM supercell at one k-point, with the atoms relaxed from where r²SCAN left them after a search in PBEsol, and corrected for its size, with r²SCAN's changes of energy in a larger supercell of 96 atoms at four k-points", "program": "Our DFT code, after the semilocal runs in VASP 6.6.1, with our own scripts for the search, the relaxations and the size correction", "known_error": "As it's run here, against 16 measured levels of s and p elements on a site (13 in Si or Ge), this method was 0.10 eV off on average, or 10% of the gap (42% at worst), and mostly too high, where guessing mid-gap is 31% off. That passed our mark. It gave no value for 2 more. The tests of the method as it's run here weren't blind: the calculation, and our rules for which values count, were refined after results on those cases had been seen, though nothing was fitted to them."}, "values": {"host_band_gap_eV": 2.01, "stable_charges": null, "transition_levels": [{"charges": "0/-1", "above_valence_band_eV": null, "below_conduction_band_eV": null}]}}}, "agreement": "The functionals r²SCAN and HSE06 agree that this defect stays neutral, with no donor or acceptor level. The defect has no settled list of charges in DD-RSH-CAM. No level has a value in two of them. Levels that aren't settled in DD-RSH-CAM are left out of this comparison, and may differ more. These results aren't independent: the hybrids start from r²SCAN's structures and spins, or from each other's, and try no other charge, and r²SCAN takes HSE06's band edges.", "formation_energy_from_the_elements_in_mid_gap": {"about": "The guest comes from its element at 0 K, and any atom that it replaces returns to its own, so no compound limits their chemical potentials. The Fermi level is in the middle of HSE06's gap, and each method has its own lowest charge there. The elements have r²SCAN's structures and magnetic orders in each method, but for weak moments and moves worth under 0.05 eV, and any change that r²SCAN found in a larger supercell is added in each. Unless it's noted otherwise, the r²SCAN and rev-vdW-DF2 values are VASP's, shifted by our DFT code's difference from it on single points in r²SCAN. The HSE06 value comes from the same code and supercells as its levels, with no dispersion forces. The rev-vdW-DF2 value comes from single points in VASP on r²SCAN's structures and spins, at each charge within 0.5 eV of the lowest in r²SCAN. HSE06's and rev-vdW-DF2's formation energies haven't been checked against measurements.", "r²SCAN": {"program": "VASP, shifted towards our DFT code", "charge": 0, "energy_eV": 0.7}, "HSE06": {"program": "our DFT code", "charge": 0, "energy_eV": 0.88, "by_charge_with_fermi_level_at_valence_band_top_eV": {"0": 0.88}}, "rev-vdW-DF2": {"program": "VASP, shifted towards our DFT code", "charge": 0, "energy_eV": 0.18}, "agreement": {"on_the_sign": "they agree", "spread_eV": 0.7, "spread_as_percent_of_the_mean_size": 119}}, "explaining_quantities": {"about": "These are for the first supercell, and the charges that came out stable, except those whose energy is only an estimate. Each functional relaxes from the last one's structure, and stops once it's predicted to gain under 8 meV more (16 in r²SCAN, after its first step), so distances may be a few hundredths of an Å off its own minimum, or still the last one's. One k-point can split bonds that should be equal, by as much as 6% for a soft centre in a narrow gap, and so a splitting of that size doesn't show a real distortion. A guest's move off its site may be false too. Orbitals are Kohn–Sham ones at the supercell's one k-point, which misses the band edges, and count from that functional's own valence-band top with no correction for the cell's charge, so they aren't transition levels. The nearest atoms needn't all be bonded.", "host_band_edges_on_r²SCAN's_structure_with_the_mean_potentials_aligned": {"r²SCAN": {"valence_band_top_eV": 0.0, "conduction_band_bottom_eV": 1.45}, "HSE06": {"valence_band_top_eV": -0.2, "conduction_band_bottom_eV": 1.65}}, "host_static_permittivity_in_r²SCAN_principal_values": [11.8, 11.8, 11.8], "r²SCAN": {"moments_and_shares": "within VASP's atomic spheres", "nearest_atoms_of_the_replaced_atom_Å": {"Al": [2.45, 2.45], "Ga": [2.46, 2.46]}, "by_charge": {"0": {"nearest_atoms_Å": {"Al": [1.97, 1.97], "Ga": [2.13, 2.14]}, "guest_off_its_site_Å": 0.06, "largest_move_of_a_host_atom_Å": 0.46, "the_cell's_moment_μB": 0, "highest_filled_orbital": {"eV": -0.12, "percent_on_the_guest": 1}, "lowest_empty_orbital": {"eV": 1.6, "percent_on_the_guest": 11}}}}, "HSE06": {"moments_and_shares": "Hirshfeld's and Voronoi's, in our DFT code", "nearest_atoms_of_the_replaced_atom_Å": {"Al": [2.45, 2.45], "Ga": [2.46, 2.46]}, "by_charge": {"0": {"nearest_atoms_Å": {"Al": [1.97, 1.97], "Ga": [2.13, 2.13]}, "guest_off_its_site_Å": 0.05, "largest_move_of_a_host_atom_Å": 0.46, "the_cell's_moment_μB": 0, "highest_filled_orbital": {"eV": -0.15, "percent_on_the_guest": 1}, "lowest_empty_orbital": {"eV": 2.0, "percent_on_the_guest": 9}}}}, "DD-RSH-CAM": {"moments_and_shares": "Hirshfeld's and Voronoi's, in our DFT code", "nearest_atoms_of_the_replaced_atom_Å": {"Al": [2.45, 2.45], "Ga": [2.46, 2.46]}, "by_charge": {"0": {"is_settled": false, "nearest_atoms_Å": {"Al": [1.96, 1.96], "Ga": [2.12, 2.13]}, "guest_off_its_site_Å": 0.05, "largest_move_of_a_host_atom_Å": 0.47, "the_cell's_moment_μB": 0, "highest_filled_orbital": {"eV": -0.14, "percent_on_the_guest": 1}, "lowest_empty_orbital": {"eV": 2.09, "percent_on_the_guest": 8}}, "-1": {"is_settled": false, "nearest_atoms_Å": {"Al": [1.94, 1.95], "Ga": [2.1, 2.11]}, "guest_off_its_site_Å": 0.09, "largest_move_of_a_host_atom_Å": 0.46, "the_cell's_moment_μB": 1, "moment_on_the_guest_μB": 0.08, "highest_filled_orbital": {"eV": 1.58, "percent_on_the_guest": 8}, "lowest_empty_orbital": {"eV": 2.22, "percent_on_the_guest": 8}}}}}, "structure": {"host": {"relaxed_in": "r²SCAN", "relaxed_by": "our DFT code", "cell": {"a": 4.014, "c": 5.669}, "sites": [["Ga", "1a", 0, 0, 0], ["Al", "1c", 0.5, 0.5, 0.5], ["As", "2g", 0, 0.5, 0.2507]], "starting_structure": "an ordered model of a disordered alloy, made by putting other elements into a structure from the Materials Project or the Crystallography Open Database and relaxing it with the learned potential PET-OMat"}, "defect_in_r²SCAN": {"supercell_vectors_Å": [[-4.014, -8.028, -5.669], [4.014, -8.028, 5.669], [-8.028, 4.014, 5.669]], "the_16_nearest_atoms_from_the_guest_by_charge_Å": {"0": [["Al", 1.64, -0.01, 1.09], ["Al", -1.64, 0.0, 1.1], ["Ga", 0.01, -1.73, -1.25], ["Ga", 0.01, 1.73, -1.25], ["As", 1.93, 1.95, 2.67], ["As", -1.96, -1.94, 2.66], ["As", -1.96, 1.94, 2.67], ["As", 1.94, -1.96, 2.67], ["As", 3.88, -0.03, -0.08], ["As", -3.9, 0.02, -0.02], ["As", -1.96, -1.94, -2.81], ["As", 1.96, 1.95, -2.82], ["As", 0.02, 3.96, -0.04], ["As", -0.03, -3.96, -0.06], ["As", 1.96, -1.95, -2.84], ["As", -1.96, 1.97, -2.83]]}}}, "notes": {"on all the methods": ["Charges from +2 to −2 were calculated, in a supercell of 48 atoms whose images lie 10.6 Å apart. There, at one mean-value k-point, away from Γ, VASP relaxed 48 defect structures with PBEsol, and then, with r²SCAN, the best at each charge that the defect held. A relaxation stops, often at its first step in the second functional, once it is predicted to gain under 4 meV more in the first or 8 meV in the second (16 after its first step), and that gain is counted. One that runs out of steps may have up to 50 meV left. The size correction (after Kumagai and Oba) uses a static permittivity of 11.8. Of the structures in PBEsol, 20 began from random distortions, at charges of 0, −1 and −2. Where PBEsol left other forms near the best there, the lowest few were relaxed in r²SCAN too. Last, four in PBEsol began from the best structure of a nearby charge. That stage found no clearly lower state that is counted.", "An electron that might trap itself beside it wasn't sought.", "Only the nearest neighbours are listed, so longer bonds may be left out.", "Every value leaves out spin–orbit coupling, which in r²SCAN narrows the host's gap by 0.10 eV (7%).", "The host was relaxed with its symmetry kept. On a coarser k-mesh that both codes took, VASP's gap with the supercell's PAW files differs from our DFT code's in HSE06 by −0.003 eV (−0.2%), and in DD-RSH-CAM by −0.003 eV (−0.2%).", "DD-RSH-CAM's share of exact exchange comes from the electronic permittivity in r²SCAN, and wasn't made self-consistent. Fitted to the screening in the random-phase approximation on r²SCAN's bands, its inverse range is 1.20 Å⁻¹.", "The search can still miss a lower structure. In 91 settled defects of a random sample, twelve further random starting structures at each charge that they held lowered the least energy at some Fermi level by over 0.1 eV in 11, in r²SCAN's first supercell. The median of those falls was 0.4 eV (17% of the gap), and the largest 1.9 eV. Counting unstable charges too, 27 of 424 states fell by over 0.1 eV. This record's values include no such further random structures.", "To scale any error here, 0.1 eV is 5.4% of this crystal's gap in HSE06. The tests and other runs of ours that the methods' notes cite mostly used earlier builds of the programs."], "on r²SCAN": ["Aligned by the mean electrostatic potential, HSE06's valence-band top lies 0.20 eV below r²SCAN's, and its conduction-band bottom 0.19 eV above r²SCAN's, whose gap is 1.45 eV with the supercell's settings. Unless it is said below, a deep level stays put while those edges move, so its depth changes by that edge's shift.", "With r²SCAN, VASP also relaxed the states that are stable or nearly so in a larger supercell, of 96 atoms whose images lie 13.9 Å apart, and corrected them likewise. That changed their energies by −0.02 eV at 0, −0.01 eV at −1 and +0.10 eV at −2. In that cell they and the perfect crystal were last relaxed with four k-points in place of one, which by itself changed their energies by up to 0.06 eV. The results include those changes, while the structures are the first cell's. Any other charge takes the change of the nearest one that was repeated. Counting from the valence-band top, the first cell alone gave no level in the gap.", "The defect is neutral at every Fermi level, with no level in the gap. No negative state was found to be stable in the gap (though the crossing (0/−1) lies only 0.02 eV inside the conduction band).", "At a charge of 0, it has 2 Al at 1.97 Å and 2 Ga at 2.13 Å, where As had 2 Al at 2.45 Å and 2 Ga at 2.46 Å.", "At a charge of −2 it or the atoms near it can rearrange, but the best such structure that was found misses being stable by 0.18 eV where it comes nearest: it has 2 Al at 1.84 to 1.88 Å and 1 Ga at 1.93 Å, where As had 2 Al at 2.45 Å and 2 Ga at 2.46 Å (of which 1 Ga is now 2.84 Å away), and lies 0.7 Å off the site, and one Al atom has moved 0.8 Å towards the defect's site.", "These energies put the crystal 4 meV per atom above its competing phases of other formulas, which is within the functional's error, so it is taken as level with them, which narrows the chemical potentials' range or fixes them.", "With the Fermi level at the valence-band top, the formation energy is 4.69 eV at a charge of +2. By these runs that charge is never stable, and in a larger cell the defect may not keep it.", "N₂ is taken as no richer than at 1000 K and 1 bar, and all else is at 0 K.", "The chemical potentials rest on energies at 0 K in r²SCAN, by our DFT code, of the elements, the host and any competing phases, each relaxed within its symmetry and searched for lower magnetic states in small cells. Those phases were picked from lists of known and predicted crystals by earlier calculations and learned potentials' estimates, so one may have been missed. Unmeasured cells that seem to be only the host with a little of the guest weren't counted.", "The formation energy depends only on the difference between the two chemical potentials, and other pairs may give the same."], "on HSE06": ["Our DFT code then relaxed the perfect cell and four of the defect's structures in HSE06, on the same lattice. The perfect cell's atoms hardly moved. The valence-band top and the gap of 1.85 eV are HSE06's by our DFT code for the crystal's own cell, whose atoms were relaxed likewise, but on a k-mesh and with its symmetry kept. That hardly changed the gap.", "At each structure's end our DFT code searched for a lower electronic state, with the net spin free. The atoms were held in that search, so it can miss a state that is lower only once they have moved. For the states that count it found none more than 0.03 eV lower.", "With r²SCAN, VASP also relaxed the states that are stable or nearly so in a larger supercell, of 96 atoms whose images lie 13.9 Å apart, and corrected them likewise. That changed their energies by −0.02 eV at 0, −0.01 eV at −1 and +0.10 eV at −2. In that cell they and the perfect crystal were last relaxed with four k-points in place of one, which by itself changed their energies by up to 0.06 eV. HSE06 wasn't run in that cell, and its energies at those charges are given the same changes. Any other charge takes the change of the nearest one that was repeated.", "The defect is neutral at every Fermi level, with no level found in the gap. No positive state was found to be stable in the gap. No negative state was found to be stable in the gap (though the crossing (0/−1) lies only 0.10 eV inside the conduction band).", "Counting from the valence-band top, the study from r²SCAN's energies, in the same gap, has no level in the gap.", "At a charge of 0, it has 2 Al at 1.97 Å and 2 Ga at 2.13 Å, where As had 2 Al at 2.45 Å and 2 Ga at 2.46 Å.", "At a charge of −2 it can rearrange, but the best such structure that was found misses being stable by 0.27 eV where it comes nearest: it has 2 Al at 1.83 to 1.87 Å and 1 Ga at 1.91 Å, where As had 2 Al at 2.45 Å and 2 Ga at 2.46 Å (of which 1 Ga is now 2.87 Å away), and lies 0.7 Å off the site, and one Al atom has moved 0.8 Å towards the defect's site.", "The defect's own relaxation in HSE06 gained 0.01 eV at +2, 0.00 eV at 0, 0.00 eV at −1 and 0.02 eV at −2."], "on DD-RSH-CAM": ["Our DFT code then relaxed the perfect cell and four of the defect's structures in DD-RSH-CAM, on the same lattice. The perfect cell's atoms moved by up to 0.01 Å, which gained 0.01 eV, and the defect's structures were given the same moves beforehand. The valence-band top and the gap of 2.01 eV are DD-RSH-CAM's by our DFT code for the crystal's own cell, whose atoms were relaxed likewise, but on a k-mesh and with its symmetry kept. That narrowed the gap by 0.01 eV. DD-RSH-CAM's share of exact exchange falls from 100% at short range to 10% at long range, which is the inverse of the crystal's electronic permittivity, and is half way between at 0.4 Å.", "A carrier is widely spread in the hybrid. Such an electron's level is less sure. The levels beside a charge of −1 aren't settled.", "At each structure's end our DFT code searched for a lower electronic state, with the net spin free. The atoms were held in that search, so it can miss a state that is lower only once they have moved. For the states that count it found none more than 0.03 eV lower.", "With r²SCAN, VASP also relaxed the states that are stable or nearly so in a larger supercell, of 96 atoms whose images lie 13.9 Å apart, and corrected them likewise. That changed their energies by −0.02 eV at 0, −0.01 eV at −1 and +0.10 eV at −2. In that cell they and the perfect crystal were last relaxed with four k-points in place of one, which by itself changed their energies by up to 0.06 eV. DD-RSH-CAM wasn't run in that cell, and its energies at those charges are given the same changes. Any other charge takes the change of the nearest one that was repeated.", "As the Fermi level rises through the gap, the defect's charge seems to go from 0 to −1. (0/−1) isn't settled, and came out 1.97 eV above the valence-band top and 0.05 eV below the conduction-band bottom. No positive state was found to be stable in the gap.", "Counting from the valence-band top, the study from r²SCAN's energies, in HSE06's gap of 1.8 eV, has no level in the gap.", "At a charge of 0, it has 2 Al at 1.96 Å and 2 Ga at 2.13 Å, where As had 2 Al at 2.45 Å and 2 Ga at 2.46 Å. At a charge of −1, with one unpaired electron, it has 2 Al at 1.95 Å and 2 Ga at 2.11 Å, where As had 2 Al at 2.45 Å and 2 Ga at 2.46 Å.", "At a charge of −2 it can rearrange, but the best such structure that was found misses being stable by 0.14 eV where it comes nearest: it has 2 Al at 1.83 to 1.86 Å and 1 Ga at 1.91 Å, where As had 2 Al at 2.45 Å and 2 Ga at 2.46 Å (of which 1 Ga is now 2.85 Å away), and lies 0.7 Å off the site, and one Al atom has moved 0.8 Å towards the defect's site.", "The defect's own relaxation in DD-RSH-CAM gained 0.02 eV at +2, 0.01 eV at 0, 0.01 eV at −1 and 0.04 eV at −2. At a charge of −1 a carrier has a wide orbital, which in so small a cell gains up to 0.19 eV too much by exchange with itself, so it may be bound that much less."]}, "run_times": ["HSE06 single point, with a search for lower states, in our DFT code (48 atoms): 790 s on 8 vCPUs (Intel Xeon).", "HSE06 relaxation, with a search for lower states, in our DFT code, 5 runs (48 atoms): 137 to 963 s each on 8 vCPUs (AMD EPYC, Intel Xeon).", "HSE06 band edges of the host in our DFT code, 2 runs (4 atoms): 15 to 25 s each on 16 vCPUs (Intel Xeon).", "HSE06 relaxation of the host's own cell in our DFT code (4 atoms): 9 s on 8 vCPUs (AMD EPYC).", "DD-RSH-CAM single point, with a search for lower states, in our DFT code (48 atoms): 1,273 s on 8 vCPUs (Intel Xeon).", "DD-RSH-CAM relaxation, with a search for lower states, in our DFT code, 5 runs (48 atoms): 284 to 1,860 s each on 8 vCPUs (AMD EPYC).", "DD-RSH-CAM band edges of the host in our DFT code, 2 runs (4 atoms): 16 to 31 s each on 16 vCPUs (AMD EPYC, Intel Xeon).", "DD-RSH-CAM relaxation of the host's own cell in our DFT code (4 atoms): 11 s on 8 vCPUs (AMD EPYC).", "HSE06 single point of a reference in our DFT code, 2 runs (2 atoms): 8 to 65 s each on 8 vCPUs (AMD EPYC).", "r²SCAN single point, with a search for lower states, in our DFT code, 2 runs (48 atoms): 55 to 112 s each on 8 vCPUs (AMD EPYC, Intel Xeon).", "r²SCAN single point of a reference in our DFT code, 2 runs (2 atoms): 3 to 7 s each on 8 vCPUs (AMD EPYC)."]}